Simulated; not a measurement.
{"formula": "Hf6BSb2", "space_group": "P-62m", "property": "relaxed structure and formation energy", "method": {"name": "r²SCAN", "program": "dft", "known_error": "On compounds other than oxides and halides in our tests, it missed measured formation enthalpies by 0.06 eV per atom and volumes by 1.6% on average. Its competing phases and elements may have used any of our builds. Put on one zero, their energies agreed within 0.13 meV per atom in nine of ten, but about one magnetic run in fifty ended in another state."}, "notes": ["A learned potential took the relaxation's first steps, and DFT finished it. No distortion of lower symmetry was looked for, except any that an order of spins or orbitals brings, so the crystal may be unstable against one.", "The values with spin–orbit coupling rest on a further run, with no atom moved. All the others leave it out.", "The hull is built from a list of measured and predicted phases of these elements, in the same method. Most of those were relaxed by a learned potential and then loosely by DFT, which in a few left the potential's cell as it was.", "In our tests the cohesive energies of 22 transition metals missed by 0.4 eV per atom on average, and a compound carries its elements' errors in proportion.", "The states at the Fermi level are averaged over about 0.1 eV.", "A label such as Hf1 counts that element's sites, in the structure's order.", "Our list of phases has no other structure of this formula, so none was compared."], "values": {"formation_energy_eV_per_atom": -0.571, "energy_above_hull_meV_per_atom": 0, "cohesive_energy_eV_per_atom": 6.07, "band_gap_eV": 0.0, "states_at_fermi_level_per_eV_per_atom": 0.27, "unenhanced_sommerfeld_coefficient_mJ_per_K2_per_mol_of_atoms": 0.63, "density_g_per_cm3": 12.41, "volume_Å3_per_atom": 19.71, "magnetic_order": "none", "formation_energy_with_spin_orbit_eV_per_atom": -0.573, "band_gap_with_spin_orbit_eV": 0.0, "states_at_fermi_level_with_spin_orbit_per_eV_per_atom": 0.27, "dimensions_of_bonding": 3, "is_polar": false, "nearest_neighbours_Å": {"Hf–B": 2.52, "Hf–Sb": 2.94}, "neighbours": {"Hf1": "1 B at 2.92 Å, 4 Sb at 2.95 Å and 8 Hf (4 at 3.14, 2 at 3.36 and 2 at 3.68 Å)", "Hf2": "2 B at 2.52 Å (94° apart), 2 Sb at 2.94 Å and 10 Hf at 2.98 to 3.68 Å", "B": "9 Hf (6 at 2.52 and 3 at 2.92 Å)", "Sb": "9 Hf (3 at 2.94 and 6 at 2.95 Å)"}, "shortest_distances_of_other_pairs_Å": {"Sb–Sb": 3.68}, "lowest_mixture_of_other_formulas": [{"formula": "Hf3Sb", "space_group": "I-4", "share_of_atoms": 0.732, "formation_energy_eV_per_atom": -0.439, "structure_is_from": "the Materials Project"}, {"formula": "HfB2", "space_group": "P6/mmm", "share_of_atoms": 0.157, "formation_energy_eV_per_atom": -1.07, "structure_is_from": "the Materials Project"}, {"formula": "Hf10BSb6", "space_group": "P-31m", "share_of_atoms": 0.111, "formation_energy_eV_per_atom": -0.628, "structure_is_by_analogy": true}], "energy_above_that_mixture_meV_per_atom": -12}, "structure": {"cell": {"a": 7.457, "c": 3.683}, "sites": [["Hf", "3f", 0.3919, 0, 0], ["Hf", "3g", 0.7692, 0, 0.5], ["B", "1a", 0, 0, 0], ["Sb", "2d", "1/3", "2/3", 0.5]], "relaxed_in": "r²SCAN", "before_relaxation": {"source": "a guess, made by putting other elements into another crystal's structure, and relaxing or resizing it with learned potentials", "space_group": "P-62m", "cell": {"a": 7.498, "c": 3.646}, "sites": [["Hf", "3f", 0.3878, 0, 0], ["Hf", "3g", 0.7694, 0, 0.5], ["B", "1a", 0, 0, 0], ["Sb", "2d", "1/3", "2/3", 0.5]]}}, "notes_on_the_results": {"notes": ["The formation energy is relative to hcp Hf, α-rhombohedral B and rhombohedral Sb.", "The relaxed crystal is itself among the listed phases, one built by analogy with a form of Hf₆SiSb₂.", "No lower state came from starting with parallel spins."]}, "run_times": {"relaxation_and_ground_state": ["The learned potential PET-MAD, first guess at the structure, which DFT may not use (9 atoms): 18 s on 4 vCPUs (AMD EPYC).", "r²SCAN single point, 5 runs (9 atoms): from 17 s (250 k-points, light settings) to 38 s (686 k-points) on 4 vCPUs (Intel Xeon), summing to 2.3 min.", "r²SCAN relaxation (9 atoms, 250 k-points, 5 steps): 34 s on 4 vCPUs (Intel Xeon).", "r²SCAN relaxation (9 atoms, 686 k-points, 6 steps): 31 s on 16 vCPUs (Intel Xeon).", "r²SCAN single point with band energies (9 atoms, 297 k-points, bands at 132 k-points): 16 s on 16 vCPUs (Intel Xeon).", "r²SCAN single point with density of states (9 atoms, 128 k-points, 1,024-point k-mesh for the density of states): 29 s on 4 vCPUs (Intel Xeon).", "r²SCAN+SOC single point with density of states (9 atoms, 128 k-points, 1,024-point k-mesh for the density of states): 23 s on 16 vCPUs (Intel Xeon).", "Together these used 33 vCPU-minutes."]}}